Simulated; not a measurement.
{"formula": "K2S3", "space_group": "Cmc2_1", "property": "spin–orbit splittings at the band edges", "method": {"name": "r²SCAN with spin–orbit coupling", "program": "dft", "known_error": "In our tests on 11 semiconductors with no atom heavier than tellurium, r²SCAN's split-off energies were typically 5% under the measured ones (in Carrier and Wei, arXiv:cond-mat/0403409), while its gaps are usually too narrow, and its spin splittings have had only one test against measurement (Sakano et al., arXiv:1205.3005)."}, "notes": ["The bands, and so the gap, were made self-consistent with spin–orbit coupling, with no atom moved.", "Coordinates of k are in the reciprocal axes of the conventional cell.", "The remaining notes are on the crystal's structure and ground state.", "The gap in r²SCAN+rVV10 is typically 20 to 30% too narrow, by our tests."], "caution": "The crystal's structure or ground state is in some doubt; see the notes after the results.", "structure": {"cell": {"a": 7.263, "b": 9.904, "c": 7.325}, "sites": [["K", "4a", 0, 0.077, 0], ["K", "4a", 0, 0.395, 0.2266], ["S", "4a", 0, 0.2956, 0.6811], ["S", "8b", 0.2298, 0.341, 0.8424]], "relaxed_in": "r²SCAN+rVV10", "starting_structure": "a measured one from the Crystallography Open Database"}, "values": {"r²SCAN_gap_without_the_coupling_eV": 1.59, "r²SCAN_gap_with_the_coupling_eV": 1.58, "valence_top_at": "near k = (0.67, 0, 0)", "conduction_bottom_at": "zone-boundary point k = (0, 1, 0)", "valence_spin_splitting_meV": 3, "conduction_spin_splitting_meV": 0, "conduction_spin_splitting_coefficient_α_eV_Å": "under 0.05"}, "ground_state": {"method": "r²SCAN+rVV10", "program": "dft", "energy_above_hull_meV_per_atom": 0, "magnetic_order": "none"}, "notes_on_the_results": {"notes": ["Without the coupling, neither edge is a threefold level that lies clear of the other bands, so no split-off energy is given.", "Spins at the valence edge: the band's two branches lie 3.5 meV apart. The edge is a valley away from the k-points at which time reversal makes them meet, so it has no linear coefficient.", "Spins at the conduction edge: the band's two branches lie within 1 meV of each other. Near the zone-boundary point k = (0, 1, 0) they have no splitting that is linear in k, or one with a coefficient under 0.05 eV Å.", "The remaining notes are on the crystal's structure and ground state.", "Learned potentials relaxed some other structures of this formula and put them higher, and DFT didn't calculate them, so one may still be lower."]}, "run_times": {"this_property": ["r²SCAN single point, 2 runs (10 atoms): 11 s (48 k-points) and 20 s (144 k-points) on 4 vCPUs.", "r²SCAN single point with band energies, 3 runs (10 atoms, 48 k-points): from 9 s (bands at 17 k-points) to 15 s (bands at 53 k-points) on 4 vCPUs (AMD EPYC), summing to 35 s.", "r²SCAN+SOC single point with band energies (10 atoms, 48 k-points, with a search for the band edges over many further k-points): 26 s on 16 vCPUs (AMD EPYC).", "Together these used 11 vCPU-minutes."]}}